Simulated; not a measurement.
{"formula": "Pd3Pt4Sb", "space_group": "I4/mmm", "property": "relaxed structure and formation energy", "method": {"name": "r²SCAN", "program": "our DFT code", "known_error": "On alloys and other crystals with few anions or none in our tests, it missed measured formation enthalpies by 0.05 eV per atom and volumes by 1.5% on average. Its competing phases and elements may have used any of our builds. Put on one zero, their energies agreed within 0.13 meV per atom in nine of ten, but about one magnetic run in fifty ended in another state."}, "notes": ["A learned potential took the relaxation's first steps, and DFT finished it. No distortion of lower symmetry was looked for, except any that an order of spins or orbitals brings, so the crystal may be unstable against one.", "The values with spin–orbit coupling rest on a further run, with no atom moved. All the others leave it out. In our tests on six compounds, our DFT code and VASP differed by 0.01 eV per atom on average in the coupling's effect on the formation energy.", "The hull is built from a list of measured and predicted phases of these elements, in the same method. Most of those were relaxed by a learned potential and then loosely by DFT, which in a few left the potential's cell as it was.", "In our tests the cohesive energies of 22 transition metals missed by 0.4 eV per atom on average, and a compound carries its elements' errors in proportion.", "The states at the Fermi level are averaged over about 0.1 eV.", "A label such as Pd1 counts that element's sites, in the structure's order.", "The formation energy is relative to fcc Pd (ferromagnetic in r²SCAN, unlike the real metal; the moments lower that metal by about 10 meV per Pd atom), fcc Pt and rhombohedral Sb.", "Our list of phases has no other structure of this formula, so none was compared."], "structure": {"cell": {"a": 4.015, "c": 15.587}, "sites": [["Pd", "2a", 0, 0, 0], ["Pd", "4e", 0, 0, 0.2486], ["Pt", "8g", 0, 0.5, 0.1256], ["Sb", "2b", 0, 0, 0.5]], "relaxed_in": "r²SCAN", "before_relaxation": {"source": "a calculated one from the Alexandria database", "space_group": "I4/mmm", "cell": {"a": 4.044, "c": 15.769}, "sites": [["Pd", "2a", 0, 0, 0], ["Pd", "4e", 0, 0, 0.2486], ["Pt", "8g", 0, 0.5, 0.1259], ["Sb", "2b", 0, 0, 0.5]]}}, "values": {"formation_energy_eV_per_atom": -0.16, "energy_above_hull_meV_per_atom": 54, "cohesive_energy_eV_per_atom": 4.86, "band_gap_eV": 0.0, "states_at_fermi_level_per_eV_per_atom": 1.07, "unenhanced_sommerfeld_coefficient_mJ_per_K2_per_mol_of_atoms": 2.52, "density_g_per_cm3": 16.14, "volume_Å3_per_atom": 15.71, "magnetic_order": "none", "formation_energy_with_spin_orbit_eV_per_atom": -0.142, "band_gap_with_spin_orbit_eV": 0.0, "states_at_fermi_level_with_spin_orbit_per_eV_per_atom": 0.92, "dimensions_of_bonding": 3, "is_polar": false, "nearest_neighbours_Å": {"Pd–Pt": 2.78, "Pt–Sb": 2.8}, "neighbours": {"Pd1": "8 Pt at 2.80 Å and 4 Sb at 2.84 Å [cuboctahedron]", "Pd2": "8 Pt (4 at 2.78 and 4 at 2.81 Å) and 4 Pd at 2.84 Å [cuboctahedron]", "Pt": "6 Pd (2 at 2.78, 2 at 2.80 and 2 at 2.81 Å), 2 Sb at 2.80 Å and 4 Pt at 2.84 Å [cuboctahedron]", "Sb": "8 Pt at 2.80 Å and 4 Pd at 2.84 Å [cuboctahedron]"}, "lowest_mixture_of_other_formulas": [{"formula": "Pd20Sb7", "space_group": "R-3", "share_of_atoms": 0.482, "formation_energy_eV_per_atom": -0.439, "structure_is_from": "the Materials Project"}, {"formula": "Pt", "share_of_atoms": 0.446}, {"formula": "PdPt3", "space_group": "Cmmm", "share_of_atoms": 0.071, "formation_energy_eV_per_atom": -0.03, "structure_is_from": "Alexandria"}], "energy_above_that_mixture_meV_per_atom": 54}, "notes_on_the_results": {"notes": ["No lower state came from starting with parallel or opposed spins."]}, "run_times": {"relaxation_and_ground_state": ["The learned potential PET-MAD, first guess at the structure, which DFT may not use (8 atoms): 11 s on 4 vCPUs (AMD EPYC).", "Our DFT code, r²SCAN single point, 15 runs: from 6 s (8 atoms, 243 k-points, light settings) to 28 s (16 atoms, 144 k-points, spin-polarised, light settings) on 4 vCPUs (AMD EPYC), summing to 3.5 min.", "Our DFT code, r²SCAN single point, 2 runs (16 atoms, 144 k-points, spin-polarised, light settings): 15 to 17 s each on 16 vCPUs (AMD EPYC).", "Our DFT code, r²SCAN relaxation (8 atoms, 400 k-points, 5 steps): 16 s on 4 vCPUs (AMD EPYC).", "Our DFT code, r²SCAN single point with band energies (8 atoms, 400 k-points, bands at 172 k-points): 23 s on 4 vCPUs (AMD EPYC).", "Our DFT code, r²SCAN single point with density of states (8 atoms, 147 k-points, 1,176-point k-mesh for the density of states): 13 s on 4 vCPUs (AMD EPYC).", "Our DFT code, r²SCAN+SOC single point with density of states (8 atoms, 147 k-points, 1,176-point k-mesh for the density of states): 13 s on 16 vCPUs (AMD EPYC).", "Together these used 30 vCPU-minutes."]}}